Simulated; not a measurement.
{"material": "amorphous Si₈₉Al₆B₅ oxynitride with 74% N", "family": "silicate glasses and oxynitrides", "design": {"base": "Si", "second": "B", "second_percent": 5, "third": "Al", "third_percent": 6, "fourth": null, "fourth_percent": 0, "nitrogen": 74}, "nominal_atomic_percent": {"Al": 2.48, "B": 2.07, "N": 43.42, "O": 15.25, "Si": 36.78}, "method": "One cell of this glass, which learned potentials quenched from the melt and DFT then relaxed. One cell's values scatter about the glass's. Springs kept the hot anions from pairing. So fast a quench leaves more disorder than a real glass has, and the composition may really crystallise or unmix. VASP then calculated the cells in r²SCAN+rVV10 at one k-point, without spin. A cell counts as relaxed if no force is over 0.15 eV/Å. A learned potential proposes how the ions follow a strain or a field, and directions in which it slides are pinned. That can leave one cell's modulus a fifth too high. The moduli are Voigt's averages, an upper bound. Neighbours are counted within 1.32 times the cation's usual distance to its three nearest anions, and their means are over the cations. The mean bond length averages each kind of bond's median. The formation energy is from the elements' crystals and molecules, whose runs had their own cutoff and k-meshes, with no correction. The electrons' responses are plain r²SCAN's. The spectrum is of independent electrons on a finer mesh, with the empty bands raised by HSE06's shift. Tauc's line is fitted where α is 30,000 to 200,000 per cm, and no gap is given where it ends well below the cells' lowest transitions. The index is at 633 nm, from ε∞ in a finite field, with that spectrum's dispersion.", "check_against_measurements": {"summary": "Against measurements on dense films and bulk glasses of oxides and oxynitrides, this method's mean error, and its root-mean-square error in a change, were: density 1% low and 5% (45 cases); Young's modulus 18% low and 21% (29 cases); index 1% high and 3% (34 cases); dielectric constant κ 3% low and 37% (76 cases); Tauc gap 13% low and 23% (31 cases, and 1 with no value). Over amorphous materials of all sorts, they were 1% high and 2% for 50 bond lengths, and 1% high and 13% for 53 coordination numbers. No formation energy or thermal conductivity was compared.", "properties": {"density": {"bar": "met", "least_change_taken_as_resolved": "12%"}, "Young's modulus": {"bar": "missed, with an error in a change of 21% (23% among films), against a bar of 11% and 64% for predicting no change", "least_change_taken_as_resolved": "26%"}, "refractive index": {"bar": "missed, with an error in a change of 4.1% among films, against a bar of 3.5% and 19% for predicting no change", "least_change_taken_as_resolved": "7%"}, "dielectric constant κ": {"bar": "missed, with an error in a change of 37% (45% among films), against a bar of 15% and 90% for predicting no change", "least_change_taken_as_resolved": "45%"}, "Tauc gap": {"bar": "missed, with an error in a change of 23%, against a bar of 9% and 39% for predicting no change", "least_change_taken_as_resolved": "26%"}, "mean bond length": {"bar": "missed, with an error in a change of 2.7% among films, against a bar of 2% and 22% for predicting no change", "least_change_taken_as_resolved": "4%"}, "mean coordination number": {"bar": "missed, with an error in a change of 13% (15% among films), against a bar of 10% and 69% for predicting no change", "least_change_taken_as_resolved": "17%"}}}, "atoms_in_the_cell": {"Al": 3, "B": 2, "N": 43, "O": 15, "Si": 36}, "density_g_per_cm3": 2.932, "youngs_modulus_gpa": 228.231, "mean_coordination": 4.024, "mean_bond_length_angstrom": 1.726, "formation_energy_ev_per_atom": -1.522, "static_dielectric_constant": 7.425, "refractive_index": 1.914, "tauc_gap_ev": 4.683, "bulk_modulus_gpa": 155.859, "shear_modulus_gpa": 90.861, "electronic_dielectric_constant": 3.575, "hse06_gap_between_levels_at_gamma_ev": 4.209, "failures": [], "structure_from_the_learned_potential": {"cubic_cell_side_angstrom": 10.353, "positions_angstrom": {"Al": [[3.805, 0.076, 7.681], [4.645, 5.747, 7.633], [8.972, 1.337, 6.673]], "B": [[6.145, 10.172, 2.784], [10.02, 6.444, 6.993]], "N": [[0.235, 1.694, 0.447], [0.424, 10.144, 6.513], [9.789, 6.602, 10.158], [2.645, 0.875, 1.714], [5.047, 9.628, 1.998], [10.322, 5.118, 7.509], [0.956, 0.176, 3.78], [7.033, 0.925, 2.449], [4.986, 4.95, 4.483], [2.856, 1.603, 7.38], [3.943, 4.149, 8.397], [4.011, 9.809, 9.417], [6.314, 7.461, 5.581], [4.082, 8.563, 4.694], [5.227, 7.002, 2.721], [9.061, 4.115, 9.814], [2.783, 8.769, 7.297], [9.266, 9.411, 9.652], [1.601, 5.071, 9.757], [8.311, 3.198, 6.604], [3.43, 6.274, 6.272], [0.099, 7.627, 7.786], [6.437, 5.316, 7.12], [1.308, 2.801, 3.083], [2.574, 8.426, 2.632], [5.318, 1.424, 0.465], [6.565, 9.209, 9.983], [5.612, 2.51, 6.871], [2.938, 3.042, 0.666], [7.719, 0.399, 7.646], [5.263, 10.141, 6.536], [7.751, 7.441, 8.297], [8.981, 6.599, 5.973], [8.017, 1.403, 10.057], [2.145, 5.537, 3.805], [10.183, 2.278, 8.153], [3.724, 5.752, 0.494], [6.505, 6.05, 0.114], [10.036, 6.993, 3.2], [1.213, 10.339, 8.804], [4.905, 7.277, 8.618], [0.349, 2.253, 5.849], [1.448, 7.938, 5.014]], "O": [[8.42, 5.645, 1.74], [2.301, 7.761, 9.69], [7.284, 3.383, 1.102], [1.277, 6.815, 1.529], [5.441, 4.496, 1.981], [6.359, 9.604, 4.025], [9.223, 1.915, 3.635], [7.515, 5.818, 3.998], [6.812, 3.128, 3.955], [7.543, 1.05, 5.327], [0.678, 9.524, 1.216], [0.296, 4.701, 1.818], [9.98, 4.637, 4.397], [3.158, 3.659, 5.775], [4.484, 2.429, 2.972]], "Si": [[3.15, 4.316, 9.909], [9.952, 6.23, 1.581], [10.342, 5.181, 9.291], [5.165, 10.041, 0.263], [3.994, 1.922, 1.467], [9.938, 3.549, 6.856], [5.583, 8.989, 5.336], [7.795, 4.83, 0.51], [4.236, 8.402, 2.962], [1.155, 1.282, 7.486], [0.414, 1.834, 4.144], [9.095, 6.055, 4.343], [9.288, 7.805, 9.069], [7.811, 10.229, 9.272], [3.828, 2.982, 7.134], [0.883, 4.436, 3.298], [6.927, 1.823, 0.933], [2.204, 6.437, 0.253], [6.79, 3.746, 6.828], [1.819, 9.906, 2.307], [0.288, 10.342, 10.232], [5.209, 5.934, 1.308], [6.419, 7.486, 9.412], [1.573, 2.243, 1.402], [7.407, 6.74, 6.734], [3.352, 5.113, 5.036], [7.652, 1.751, 3.813], [0.88, 9.495, 5.047], [6.445, 0.949, 6.677], [3.594, 8.282, 8.863], [1.056, 9.021, 7.725], [5.997, 6.363, 4.198], [5.405, 3.71, 3.378], [9.407, 2.429, 9.764], [1.467, 7.153, 3.325], [2.996, 7.824, 5.818]]}}, "structure_relaxed_by_dft": {"cubic_cell_side_angstrom": 10.347, "positions_angstrom": {"Al": [[3.807, 0.075, 7.663], [4.641, 5.746, 7.628], [8.98, 1.324, 6.654]], "B": [[6.147, 10.158, 2.775], [10.031, 6.452, 6.977]], "N": [[0.227, 1.697, 0.447], [0.414, 10.145, 6.505], [9.798, 6.596, 10.153], [2.639, 0.876, 1.709], [5.038, 9.625, 1.991], [10.333, 5.121, 7.49], [0.947, 0.171, 3.773], [7.036, 0.916, 2.444], [4.985, 4.941, 4.482], [2.857, 1.599, 7.384], [3.952, 4.146, 8.386], [3.994, 9.817, 9.411], [6.311, 7.452, 5.576], [4.072, 8.567, 4.696], [5.227, 6.997, 2.72], [9.041, 4.122, 9.798], [2.777, 8.765, 7.298], [9.248, 9.395, 9.671], [1.606, 5.069, 9.748], [8.308, 3.193, 6.59], [3.428, 6.271, 6.272], [0.094, 7.631, 7.786], [6.433, 5.318, 7.119], [1.314, 2.799, 3.08], [2.572, 8.42, 2.631], [5.321, 1.432, 0.465], [6.553, 9.206, 9.967], [5.612, 2.507, 6.864], [2.941, 3.038, 0.655], [7.724, 0.393, 7.633], [5.258, 10.139, 6.522], [7.742, 7.439, 8.296], [8.975, 6.608, 5.975], [8.008, 1.406, 10.04], [2.147, 5.53, 3.81], [10.182, 2.292, 8.149], [3.721, 5.748, 0.496], [6.493, 6.037, 0.103], [10.03, 6.986, 3.203], [1.193, 10.335, 8.806], [4.891, 7.282, 8.62], [0.362, 2.253, 5.843], [1.443, 7.932, 5.011]], "O": [[8.405, 5.657, 1.732], [2.3, 7.763, 9.703], [7.298, 3.378, 1.124], [1.28, 6.798, 1.542], [5.44, 4.484, 1.977], [6.357, 9.584, 4.015], [9.228, 1.926, 3.62], [7.512, 5.799, 3.997], [6.813, 3.118, 3.946], [7.554, 1.042, 5.316], [0.668, 9.516, 1.23], [0.283, 4.689, 1.824], [9.982, 4.64, 4.414], [3.159, 3.655, 5.774], [4.477, 2.424, 2.978]], "Si": [[3.156, 4.315, 9.893], [9.94, 6.224, 1.582], [10.34, 5.177, 9.27], [5.157, 10.044, 0.256], [3.991, 1.919, 1.469], [9.934, 3.553, 6.838], [5.582, 8.979, 5.33], [7.779, 4.828, 0.508], [4.236, 8.402, 2.964], [1.154, 1.288, 7.484], [0.423, 1.832, 4.138], [9.087, 6.058, 4.351], [9.279, 7.797, 9.07], [7.805, 10.22, 9.259], [3.832, 2.971, 7.126], [0.887, 4.429, 3.304], [6.932, 1.821, 0.933], [2.2, 6.431, 0.261], [6.797, 3.746, 6.838], [1.817, 9.902, 2.312], [0.278, 10.33, 10.238], [5.206, 5.926, 1.311], [6.408, 7.486, 9.405], [1.57, 2.25, 1.396], [7.404, 6.737, 6.734], [3.351, 5.11, 5.035], [7.656, 1.745, 3.804], [0.845, 9.479, 5.037], [6.446, 0.946, 6.665], [3.582, 8.289, 8.862], [1.044, 9.023, 7.721], [5.996, 6.353, 4.197], [5.403, 3.704, 3.381], [9.395, 2.436, 9.753], [1.471, 7.146, 3.328], [2.992, 7.824, 5.818]]}}, "run_times": ["melt and quench on the learned potential PET-MAD-S 1.6 (with VASP's single points, to correct its pressure), 6 runs (97 to 99 atoms): 6,144 to 6,675 s each on 4 vCPUs (AMD EPYC).", "r²SCAN+rVV10 relaxation in VASP, 6 runs (97 to 99 atoms): 199 to 785 s each on 16 vCPUs (AMD EPYC, Intel Xeon).", "r²SCAN response to a field in VASP, 4 runs (97 to 99 atoms): 735 to 1,102 s each on 16 vCPUs (AMD EPYC, Intel Xeon).", "r²SCAN+rVV10 force constants in VASP, 4 runs (97 to 99 atoms): 330 to 547 s each on 16 vCPUs (AMD EPYC, Intel Xeon).", "r²SCAN+rVV10 elastic constants in VASP, 6 runs (97 to 99 atoms): 650 to 1,197 s each on 16 vCPUs (AMD EPYC).", "HSE06 levels in VASP, 4 runs (97 to 99 atoms): 119 to 263 s each on 16 vCPUs (AMD EPYC, Intel Xeon).", "r²SCAN optical spectrum in VASP, 4 runs (97 to 99 atoms): 461 to 700 s each on 16 vCPUs (AMD EPYC)."]}